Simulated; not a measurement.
{"formula": "Cu2Ag2Au5", "space_group": "C2/m", "property": "orbital make-up of the electronic states", "method": {"name": "r²SCAN, with Löwdin's projections of the states", "program": "our DFT code", "known_error": "In our tests on 61 crystals, our DFT code and VASP agreed within 0.05 eV on a centre and 1 point on a share nine times in ten, but another choice of orbitals often changes a share by 10 to 60% of itself, and typically moves a centre by 0.1 eV, or by 0.3 for an early metal's d and 0.7 for a metal's p."}, "notes": ["Our DFT code projects the states on free atoms' orbitals, made orthogonal by Löwdin's method, and our own script averages over energy, so counts and shares are approximate.", "A shell's centre is the mean energy of the middle 80% of its filled states, over all its element's atoms, and its marks are the means around their 10% and 90% points. Its count includes its share of the bonds, so a formally empty shell has one too.", "Energies are from the Fermi level, and states are counted down to −12 eV. A shell may have gaps between its marks, so its centre is a mean and needn't be a level. Weight in a distant band can pull a mark far out, and the centre too.", "Densities of states are of both spins, and are converged to about 5%, except beside narrow peaks and in dips. Those at the Fermi level are averaged over about 0.1 eV, so beside a steep edge they take in its tail.", "These states are calculated without spin–orbit coupling, which would split Au 5d."], "caution": "Some of these results are doubtful; see the notes after them.", "structure": {"cell": {"a": 4.839, "b": 8.626, "c": 7.163, "beta": 101.94}, "sites": [["Cu", "4i", 0.2278, 0, 0.6645], ["Ag", "4g", 0, 0.3364, 0], ["Au", "2a", 0, 0, 0], ["Au", "8j", 0.2376, 0.3378, 0.663]], "relaxed_in": "r²SCAN", "starting_structure": "a calculated one from the Alexandria database"}, "values": {"filled_shells": {"Cu 3d": {"electrons_per_atom": 9.8, "centre_eV": -2.32, "lower_mark_eV": -3.9, "upper_mark_eV": -1.8}, "Ag 4d": {"electrons_per_atom": 9.9, "centre_eV": -4.77, "lower_mark_eV": -6.4, "upper_mark_eV": -3.0}, "Au 5d": {"electrons_per_atom": 9.8, "centre_eV": -4.5, "lower_mark_eV": -6.4, "upper_mark_eV": -2.4}}, "states_at_the_fermi_level_per_eV_per_atom": 0.27, "mean_states_per_eV_per_atom_in_ranges_from_the_fermi_level": {"−1.5 to 0 eV": 0.28, "−0.3 to 0 eV": 0.28, "0 to 0.3 eV": 0.27, "0 to 1.5 eV": 0.26}, "shares_at_the_fermi_level_percent": {"Au 5d": 16, "Cu 3d": 8, "Ag 4d": 3, "the rest": 73}, "states_at_the_fermi_level_per_eV_per_atom_of_its_element": {"Cu 3d": 0.096, "Ag 4d": 0.041, "Au 5d": 0.076}}, "ground_state": {"method": "r²SCAN", "program": "our DFT code", "energy_above_hull_meV_per_atom": 50, "magnetic_order": "none"}, "notes_on_the_results": {"notes": ["Within 1.5 eV of the Fermi level the density of states, per eV and atom and averaged over about 0.1 eV, is highest (0.36) at the lower end of that range. Within 1.5 eV of the Fermi level it is lowest (0.24) at +1.15 eV.", "The rest of the states lies in shells that aren't named, such as most elements' outer s, or in no orbital, as between the atoms. At the Fermi level it is so large that the named shells are a poor description. Most metals' empty p shells aren't projected on, so their neighbours' counts and shares take in part of that weight."]}, "run_times": {"this_property": ["Our DFT code, r²SCAN single point with density of states (9 atoms, 405 k-points, 2,560-point k-mesh for the density of states): 29 s on 16 vCPUs (AMD EPYC)."]}}